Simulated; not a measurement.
{"formula": "CsAlF4", "space_group": "P-62m", "property": "electric field gradients and quadrupole couplings", "method": {"name": "r²SCAN", "program": "dft", "known_error": "In our tests on 74 crystals, 83 quadrupole couplings of various elements lay typically 10% from the measured ones, and within 25% four times in five, though small ones can be far off."}, "notes": ["The gradients are for atoms at rest. Vzz is the tensor's principal value of largest size. A coupling is the size of eQVzz/h, for the isotope's tabulated quadrupole moment Q (Stone, IAEA, INDC(NDS)-0833, 2021). A site's number counts its element's sites in the structure's order.", "The remaining notes are on the crystal's structure and ground state.", "The gap of a halide in r²SCAN is typically 25 to 35% too narrow, by our tests."], "caution": "Some of these results are doubtful; see the notes after them.", "structure": {"cell": {"a": 9.467, "c": 3.717}, "sites": [["Cs", "3f", 0.4305, 0, 0], ["Al", "3g", 0.7828, 0, 0.5], ["F", "3f", 0.7908, 0, 0], ["F", "3g", 0.1546, 0, 0.5], ["F", "6k", 0.1572, 0.7357, 0.5]], "relaxed_in": "r²SCAN", "starting_structure": "a measured one from the Crystallography Open Database"}, "values": {"sites": {"Cs": {"Vzz_1e21_V_per_m2": -4.15, "asymmetry": 0.91, "isotope": "133Cs", "quadrupole_coupling_size_MHz": 0.344, "highest_NQR_line_MHz": 0.067}, "Al": {"Vzz_1e21_V_per_m2": 1.83, "asymmetry": 0.23, "Vzz_axis": "along c (towards a neighbouring F)", "isotope": "27Al", "quadrupole_coupling_size_MHz": 6.48, "highest_NQR_line_MHz": 1.92}, "F1": {"Vzz_1e21_V_per_m2": 11.7, "asymmetry": 0.03}, "F2": {"Vzz_1e21_V_per_m2": 10.7, "asymmetry": 0.12}, "F3": {"Vzz_1e21_V_per_m2": 6.01, "asymmetry": 0.04}}}, "ground_state": {"method": "r²SCAN", "program": "dft", "energy_above_hull_meV_per_atom": 0, "magnetic_order": "none"}, "notes_on_the_results": {"notes": ["By Löwdin's projections, Al's p orbital along the axis of Vzz holds 0.36 electrons, and the two across it 0.37 each on average. These counts move charge from anions to cations, so they compare only between sites with like neighbours, and to about 0.03 electron. In our tests an imbalance of under 0.2 electron followed the gradient poorly.", "Where the asymmetry is near 1, Vzz's sign and axis say little."]}, "run_times": {"this_property": ["r²SCAN single point with electric field gradients (18 atoms, 160 k-points): 16 s on 4 vCPUs (AMD EPYC).", "r²SCAN single point (18 atoms, 160 k-points): 19 s on 4 vCPUs (AMD EPYC).", "Together these used 2.3 vCPU-minutes."]}}